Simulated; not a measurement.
{"formula": "TaV2P", "space_group": "Cmcm", "property": "relaxed structure and formation energy", "method": {"name": "r²SCAN", "program": "dft", "known_error": "On compounds other than oxides and halides in our tests, it missed measured formation enthalpies by 0.06 eV per atom and volumes by 1.6% on average. Its competing phases and elements may have used any of our builds. Put on one zero, their energies agreed within 0.13 meV per atom in nine of ten, but about one magnetic run in fifty ended in another state."}, "notes": ["A learned potential took the relaxation's first steps, and DFT finished it. No distortion of lower symmetry was looked for, except any that an order of spins or orbitals brings, so the crystal may be unstable against one.", "The values with spin–orbit coupling rest on a further run, with no atom moved. All the others leave it out.", "The hull is built from a list of measured and predicted phases of these elements, in the same method. Most of those were relaxed by a learned potential and then loosely by DFT, which in a few left the potential's cell as it was.", "In our tests the cohesive energies of 22 transition metals missed by 0.4 eV per atom on average, and a compound carries its elements' errors in proportion.", "The states at the Fermi level are averaged over about 0.1 eV.", "The formation energy is relative to bcc Ta, bcc V and black P (measured enthalpies usually start from red P or else from white P, which lies higher).", "Our list of phases has no other structure of this formula, so none was compared."], "structure": {"cell": {"a": 3.277, "b": 9.202, "c": 7.361}, "sites": [["Ta", "4c", 0, 0.0439, 0.25], ["V", "8f", 0, 0.351, 0.0514], ["P", "4c", 0, 0.7592, 0.25]], "relaxed_in": "r²SCAN", "before_relaxation": {"source": "a calculated one from the Alexandria database", "space_group": "Cmcm", "cell": {"a": 3.297, "b": 9.248, "c": 7.386}, "sites": [["Ta", "4c", 0, 0.044, 0.25], ["V", "8f", 0, 0.3515, 0.0517], ["P", "4c", 0, 0.759, 0.25]]}}, "values": {"formation_energy_eV_per_atom": -0.775, "energy_above_hull_meV_per_atom": 0, "cohesive_energy_eV_per_atom": 5.95, "band_gap_eV": 0.0, "states_at_fermi_level_per_eV_per_atom": 0.49, "unenhanced_sommerfeld_coefficient_mJ_per_K2_per_mol_of_atoms": 1.15, "density_g_per_cm3": 9.39, "volume_Å3_per_atom": 13.87, "magnetic_order": "none", "formation_energy_with_spin_orbit_eV_per_atom": -0.774, "band_gap_with_spin_orbit_eV": 0.0, "states_at_fermi_level_with_spin_orbit_per_eV_per_atom": 0.49, "dimensions_of_bonding": 3, "is_polar": false, "nearest_neighbours_Å": {"V–P": 2.35, "Ta–P": 2.57}, "neighbours": {"Ta": "3 P (2 at 2.57 and 1 at 2.62 Å), 10 V (4 at 2.82, 4 at 2.92 and 2 at 3.18 Å) and 2 Ta at 3.28 Å", "V": "3 P (2 at 2.35 and 1 at 2.44 Å), 6 V (4 at 2.59 to 2.92 and 2 at 3.28 Å) and 5 Ta (2 at 2.82, 2 at 2.92 and 1 at 3.18 Å)", "P": "6 V (4 at 2.35 and 2 at 2.44 Å) and 3 Ta (2 at 2.57 and 1 at 2.62 Å)"}, "lowest_mixture_of_other_formulas": [{"formula": "TaVP", "space_group": "Pnma", "share_of_atoms": 0.562, "formation_energy_eV_per_atom": -0.913, "structure_is_from": "the Materials Project"}, {"formula": "V3P", "space_group": "P4_2/n", "share_of_atoms": 0.25, "formation_energy_eV_per_atom": -0.735, "structure_is_from": "the Materials Project"}, {"formula": "TaV2", "space_group": "P6_3/mmc", "share_of_atoms": 0.188, "formation_energy_eV_per_atom": -0.136, "structure_is_by_analogy": true}], "energy_above_that_mixture_meV_per_atom": -51}, "notes_on_the_results": {"notes": ["Through its 3 P, Ta shares edges with 2 V, and corners with 6 Ta (Ta–P–Ta 79 to 140°) and 14 V. Through its 3 P, V shares edges with 1 Ta and 3 V, and corners with 7 Ta and 9 V (V–P–V 88 to 138°).", "The TaV₂ in the mixture lies 15 meV per atom below a measured form, which is in space group Fd-3m (COD 1527465).", "The relaxed crystal is itself among the listed phases, one from Alexandria.", "No lower state came from starting with parallel or opposed spins."]}, "run_times": {"relaxation_and_ground_state": ["The learned potential PET-OMat, first guess at the structure, which DFT may not use (8 atoms): 10 s on 4 vCPUs (AMD EPYC).", "r²SCAN single point, 8 runs (8 atoms): from 5 s (96 k-points, spin-polarised) to 36 s (288 k-points, spin-polarised, light settings) on 4 vCPUs, summing to 2.1 min.", "r²SCAN single point, 2 runs (16 atoms, 144 k-points, spin-polarised, light settings): 9 s each on 16 vCPUs (AMD EPYC).", "r²SCAN relaxation (8 atoms, 400 k-points, 6 steps): 25 s on 4 vCPUs (Intel Xeon Platinum 8488C).", "r²SCAN single point with band energies (8 atoms, 432 k-points, bands at 330 k-points): 7 s on 16 vCPUs (AMD EPYC).", "r²SCAN single point with density of states (8 atoms, 192 k-points, 1,536-point k-mesh for the density of states): 18 s on 4 vCPUs (Intel Xeon 6975P-C).", "r²SCAN+SOC single point with density of states (8 atoms, 192 k-points, 1,536-point k-mesh for the density of states): 3 s on one H100 GPU.", "Together these used 19 vCPU-minutes and 3 s of an H100."]}}